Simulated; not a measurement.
{"formula": "CuMg2AlSe4", "space_group": "I-42m", "property": "point defect", "of": {"defect": "Zn on Cu's site"}, "method": {"name": "r²SCAN supercell at one k-point, searched from several starting structures in PBEsol, corrected for its size, and set against HSE06's band edges", "program": "VASP 6.6.1, with our DFT code for the band edges and the permittivity, and pydefect 0.10.1 for the correction", "known_error": "Twenty donors' levels were 0.15 eV from measured ones on average, but the seven deeper than 0.1 eV were 0.4 off and the worst 1.4; formation energies were 0.5 eV off for Schottky and Frenkel pairs, nearly all in halides, and a like calculation of neutral oxygen vacancies was 0.8 eV off."}, "notes": ["Charges from +1 to −1 were calculated, in a supercell of 48 atoms whose images lie 10.8 Å apart. There, at one mean-value k-point, away from Γ, VASP relaxed eleven defect structures with PBEsol, and then, with r²SCAN, the best at each charge that the defect held. A relaxation stops, often at its first step in the second functional, once it is predicted to gain under 4 meV more in the first or 8 meV in the second, and that gain is counted. One that runs out of steps may have up to 50 meV left. The size correction (after Kumagai and Oba) uses a static permittivity of 7.5 to 7.7 by axis.", "The remaining notes are on the crystal's structure and ground state.", "r²SCAN puts Cu's and Ag's filled d levels too high, so such a compound's gap is typically 0.6 to 1.1 eV too narrow, and can close."], "caution": "Some of these results are doubtful; see the notes after them.", "values": {"host_band_gap_eV": 2.72, "stable_charges": [1, -1], "further_charges_may_be_stable": true, "transition_levels": [{"charges": "+1/-1", "above_valence_band_eV": 2.6, "below_conduction_band_eV": 0.11}], "formation_energy_with_fermi_level_at_valence_band_top_eV": {"+1": -0.95, "-1": 4.26}, "formation_energy_with_fermi_level_in_mid_gap_eV": 0.41, "growth_for_these_energies": {"favours_the_defect": "most", "chemical_potentials_from_elements_at_0_K_eV": {"Zn": -0.91, "Cu": 0.0}, "in_equilibrium_with": ["the phases into which the crystal would decompose, in its place", "elemental Cu", "solid CuAlSe₂ from the Materials Project", "solid ZnAl₂Se₄ from the Materials Project"]}}, "structure": {"cell": {"a": 5.767, "c": 11.493}, "sites": [["Cu", "2a", 0, 0, 0], ["Mg", "4d", 0, 0.5, 0.25], ["Al", "2b", 0, 0, 0.5], ["Se", "8i", 0.2457, 0.2457, 0.3844]], "relaxed_in": "r²SCAN", "starting_structure": "a calculated one from the Alexandria database"}, "ground_state": {"method": "r²SCAN", "program": "our DFT code", "energy_above_hull_meV_per_atom": 18, "magnetic_order": "none"}, "notes_on_the_results": {"notes": ["Aligned by the mean electrostatic potential, HSE06's valence-band top lies 0.74 eV below r²SCAN's, and its conduction-band bottom 0.04 eV above r²SCAN's, whose gap is 1.94 eV with the supercell's settings. Unless it is said below, a deep level stays put while those edges move, so its depth changes by that edge's shift.", "The level (+1/−1) takes more than one electron at once, but there the charge 0 lies 0.07 eV higher by a hydrogen-like estimate, so near that a negative U isn't shown.", "At a charge of +1, it has 4 Se at 2.50 Å, where Cu had 4 Se at 2.46 Å. At a charge of −1, it has 3 Se at 2.56 to 2.65 Å, 2 Mg at 2.75 Å and 1 Al at 2.76 Å, where Cu had 4 Se at 2.46 Å (of which 1 Se is now 4.00 Å away), and lies 1.6 Å off the site.", "These energies put the crystal 18 meV per atom above its competing phases of other formulas, which is within the functional's error, so it is taken as level with them, which narrows the chemical potentials' range or fixes them.", "With the Fermi level less than 0.95 eV above the valence-band top its energy is below zero, so it would form until it had pushed the Fermi level back.", "The level (+1/−1) lies so near the conduction-band bottom that the charge −1 may not be stable. Only the nearest neighbours are listed, so longer bonds may be left out. HSE06 often makes so wide a gap too narrow, by a few tenths of an eV or, in the widest, by over 2 eV, so levels may lie further from one edge or both than is given, and one just inside the true gap may be missed. The edges' error also passes into the formation energies of charged states, and of those with a shallow or localised carrier."]}, "run_times": {"this_property": ["Our DFT code, r²SCAN single point (8 atoms, 75 k-points): 10 s on 4 vCPUs (AMD EPYC).", "Our DFT code, HSE06 single point with band energies (8 atoms, 75 k-points, bands at 2 k-points): 40 s on 16 vCPUs (AMD EPYC).", "Our DFT code, r²SCAN single point with band energies (8 atoms, 5×5×5 k-mesh, bands at 4 k-points): 11 s on 4 vCPUs (AMD EPYC).", "Our DFT code, r²SCAN DFPT Γ-point phonons, permittivity and Born charges with their ground state (8 atoms, 75 k-points, further k-points of its own for the field's response): 34 s on 16 vCPUs (AMD EPYC).", "pydefect, finite-size charge corrections, 11 runs: 2 to 4 s each on 4 vCPUs (AMD EPYC), summing to 27 s.", "Its runs, timed or not, include those on the perfect crystal, and any on an element, but not those behind its hull of competing phases."]}}